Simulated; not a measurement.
{"formula": "Ce2N2Te", "space_group": "I4/mmm", "property": "elastic stiffness", "method": {"name": "r²SCAN, from the stresses under strains of about 1% with the atoms relaxed, at 0 K", "program": "dft", "known_error": "In our tests of r²SCAN on semiconductors and insulators without moments, the bulk modulus was typically 6% from the measured one (167 crystals), and the shear modulus 4%, mostly too high (57)."}, "notes": ["The constants are the independent ones, in Voigt's notation, with x along a and y in the plane of a and b.", "The first three moduli are a polycrystal's, as Hill's means of Reuss's and Voigt's bounds, and they give the sound speeds and the Debye temperature. The hydrostatic bulk modulus is a single crystal's, in the limit of zero pressure. The minimum conductivity is Cahill's estimate of what vibrations alone would carry in the same solid fully disordered, at high temperature, and isn't the crystal's.", "An elastically stable crystal can still have unstable vibrations.", "The values leave out spin–orbit coupling.", "The remaining notes are on the crystal's structure and ground state.", "With spin–orbit coupling a gap in r²SCAN is usually too narrow, so it needn't be nearer the real one than the gap without."], "caution": "Some of these results are doubtful; see the notes after them.", "values": {"bulk_modulus_GPa": 79.8, "shear_modulus_GPa": 38.9, "young_modulus_GPa": 100, "poisson_ratio": 0.29, "elastically_stable": true, "elastic_constants_GPa": {"C11": 183, "C12": 53.6, "C13": 41.3, "C33": 107, "C44": 19.0, "C66": 78.3}, "density_g_per_cm3": 7.08, "hydrostatic_bulk_modulus_GPa": 76.8, "bulk_modulus_bounds_GPa": [76.8, 82.8], "shear_modulus_bounds_GPa": [32.0, 45.7], "universal_anisotropy_index": 2.2, "bulk_over_shear_modulus": 2.05, "young_moduli_along_x_y_z_GPa": [158, 158, 92.8], "linear_compressibilities_along_x_y_z_per_TPa": [3.0, 3.0, 7.01], "longitudinal_sound_speed_km_per_s": 4.31, "transverse_sound_speed_km_per_s": 2.34, "mean_sound_speed_km_per_s": 2.61, "debye_temperature_K": 285, "minimum_lattice_thermal_conductivity_W_per_m_K": 0.67}, "structure": {"cell": {"a": 3.998, "c": 12.795}, "sites": [["Ce", "4e", 0, 0, 0.3361], ["N", "4d", 0, 0.5, 0.25], ["Te", "2a", 0, 0, 0]], "relaxed_in": "r²SCAN", "starting_structure": "a calculated one, made by putting other elements into a structure from the Materials Project or the Crystallography Open Database and relaxing it with the learned potential PET-OMat"}, "ground_state": {"method": "r²SCAN", "program": "dft", "energy_above_hull_meV_per_atom": 0, "magnetic_order": "none"}, "notes_on_the_results": {"notes": ["The crystal is so anisotropic that its polycrystal's shear modulus, and what follows from that, is only a rough guide.", "The remaining notes are on the crystal's structure and ground state.", "Without spin–orbit coupling, a narrow gap in r²SCAN of a compound of Sb, Te, Hg or Tl can be too wide as well as too narrow."]}, "run_times": {"this_property": ["r²SCAN relaxation in a fixed cell for the elastic constants, 2 runs (5 atoms, 512 k-points, 4 steps): 23 to 26 s each on 16 vCPUs (Intel Xeon).", "r²SCAN relaxation in a fixed cell for the elastic constants, 3 runs (5 atoms, 512 k-points): from 14 s (1 step) to 44 s (3 steps) on 4 vCPUs (Intel Xeon), summing to 95 s.", "Together these used 19 vCPU-minutes."]}}